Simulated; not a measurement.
{"formula": "Cs3PtO4", "space_group": "I4/mmm", "property": "altermagnetism and spin splitting", "method": {"name": "r²SCAN", "program": "dft", "known_error": "Its classing of a given order agreed with a second analysis for all 137 antiferromagnets in our tests, so it is as sure as the calculated order and structure."}, "notes": ["In the calculated order, spins are opposed in all of the Pt–Pt pairs at 6.24 Å and in none at 6.86 Å. The real crystal's pattern can be another.", "The values leave out spin–orbit coupling.", "The remaining notes are on the crystal's structure and ground state.", "The magnetic orders were compared without spin–orbit coupling, which is strong on Pt, and can change which is lowest.", "r²SCAN can choose the wrong magnetic order, or give one to a crystal that really has none."], "caution": "The crystal's structure or ground state is in some doubt; see the notes after the results.", "values": {"is_altermagnet": false, "largest_spin_moment_within_a_sphere_μB": 0.85}, "structure": {"cell": {"a": 6.858, "c": 7.839}, "sites": [["Cs", "2a", 0, 0, 0], ["Cs", "4d", 0, 0.5, 0.25], ["Pt", "2b", 0, 0, 0.5], ["O", "8h", 0.3055, 0.3055, 0]], "relaxed_in": "r²SCAN", "starting_structure": "a calculated one from the Alexandria database"}, "ground_state": {"method": "r²SCAN", "program": "dft", "energy_above_hull_meV_per_atom": 0, "magnetic_order": "antiferromagnetic"}, "notes_on_the_results": {"notes": ["It isn't an altermagnet, since a translation takes one spin's atoms to the other's, which makes the two spins' bands the same at every k-point. None of the orders that were searched is one.", "The remaining notes are on the crystal's structure and ground state.", "Without a U, the gap in r²SCAN of a compound with moments on an open d shell can be several times too narrow."]}}